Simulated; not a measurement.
{"formula": "Rb4NaPu3O12", "space_group": "C2/m", "property": "magnetic ordering temperature, exchange couplings and magnons", "method": {"name": "r²SCAN+U (U = 1 eV on Pu) fit to collinear orders' energies, with a classical Monte Carlo", "program": "The DFT code and UppASD 6.0.2", "known_error": "Our tests had too few crystals with such spins to give its error."}, "notes": ["The couplings are from the energies of collinear orders, with the relaxed crystal held. 25 runs were made, in cells of up to 40 atoms. The k-meshes have 30 to 60 points.", "The Curie–Weiss temperature is much rougher than an ordering temperature, and can have the wrong sign where couplings compete.", "With a U the couplings and magnons may still be too strong. Classical spins order too low, which can hide that in the temperature.", "An element's sites are numbered as they come in the structure.", "The remaining notes are on the crystal's structure and ground state.", "r²SCAN+U can choose the wrong magnetic order, or give one to a crystal that really has none.", "With a U, an order of the f orbitals can distort a crystal far more than it really does."], "caution": "The crystal's structure or ground state is in some doubt; see the notes after the results.", "structure": {"cell": {"a": 8.634, "b": 12.223, "c": 7.471, "beta": 125.08}, "sites": [["Rb", "2a", 0, 0, 0], ["Rb", "2b", 0, 0.5, 0], ["Rb", "4f", 0.25, 0.25, 0.5], ["Na", "2c", 0, 0, 0.5], ["Pu", "2d", 0, 0.5, 0.5], ["Pu", "4e", 0.25, 0.25, 0], ["O", "4g", 0, 0.2492, 0], ["O", "4i", 0.284, 0, 0.5001], ["O", "8j", 0.1202, 0.3795, 0.7407], ["O", "8j", 0.141, 0.1433, 0.7866]], "relaxed_in": "r²SCAN+U (U = 1 eV on Pu)", "starting_structure": "a calculated one from the Alexandria database"}, "values": {"curie_temperature_K": null}, "ground_state": {"method": "r²SCAN+U", "program": "dft", "energy_above_hull_meV_per_atom": 0, "magnetic_order": "ferrimagnetic"}, "notes_on_the_results": {"notes": ["Because of the f moments of Pu, none of the figures below is given as a value.", "They are fitted to E = −Σ J e·e over pairs of unit vectors, so a positive J favours parallel spins. There are 16 couplings, out to 8.6 Å, which take in those of longer bonds. Of the couplings, 11 are too small to tell from none, and taken as none. The fit has no separate term for 2 bonds within that reach, the shortest at 8.64 Å, so their couplings are either missing or taken in by others. The fit misses the energies by 0.03 meV per spin, where those energies span 7.5 meV per spin. With only 7 of the couplings it misses by 0.08, so the others may be standing in for something else, and the results are rough. The spins are Pu1 1.0 and Pu2 2.0 μB, by the orders' net moments. Spin–orbit coupling is left out, and the functional describes the f moments of Pu badly, so what follows may be far from the truth.", "The chief couplings in meV, each with the first atom's number of such neighbours and how their spins lie: Pu2–Pu2 +2.55 (2 at 4.32 Å, parallel), +0.12 (2 at 6.11 Å, parallel), +0.05 (2 at 8.63 Å, parallel); Pu1–Pu2 −1.52 (4 at 4.32 Å, opposed); Pu1–Pu1 −0.22 (4 at 8.64 Å, parallel).", "All of one atom's couplings add up to: Pu1 +5.23, Pu2 +8.49 meV. In such a sum each counts as positive where it favours this order. In the model, parallel spins lie 4.1 meV per spin above this order, with the structure held.", "In the model this order is stable against every small turn, so no spiral, canting or other order lies lower.", "In a classical Monte Carlo (UppASD) it orders at 18 K, against 30 K in mean field. The Curie–Weiss temperature is +7.9 K for these classical spins. In a ferrimagnet the Curie–Weiss temperature describes only the susceptibility far above the transition, and says little about the transition itself.", "Magnons, by UppASD's linear spin-wave theory without anisotropy: their band is 14 meV wide, and the stiffness D of ħω = Dq² is 39 meV Å², the geometric mean of three principal values that run from 27 to 69. That is an exchange stiffness A of 0.15 pJ/m.", "With the same couplings, quantum spins that all had one S would have mean-field and Curie–Weiss temperatures (S + 1)/S times as large as these classical ones. But the model's moments differ in size, and if the real spins do too, no such factor holds.", "The remaining notes are on the crystal's structure and ground state.", "The crystal's structure is within 0.1 Å of space group I4/mmm.", "The crystal's relaxation began in space group Im-3m with 20 atoms in the primitive cell, and didn't keep that symmetry.", "The ground state's moments on plutonium are the spins alone, without the orbital moments that spin–orbit coupling brings. The real moments on plutonium, and their order, may be quite different, or they may vanish."]}, "run_times": {"this_property": ["r²SCAN+U single point, 25 runs (spin-polarised): from 14 s (20 atoms, 60 k-points) to 7.8 min (40 atoms, 32 k-points) on 16 vCPUs, summing to 43 min.", "UppASD, classical Heisenberg Monte Carlo temperature scan with the model's ground state and spin waves (3 spins and 12 couplings per cell, supercells of some thousands of spins): 14 s on 16 vCPUs (Intel Xeon).", "Together these used 12 vCPU-hours."]}}